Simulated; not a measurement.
{"formula": "Ag2SeCl", "space_group": "P2_1/c", "property": "orbital make-up of the electronic states", "method": {"name": "r²SCAN, with Löwdin's projections of the states", "program": "our DFT code", "known_error": "In our tests on 61 crystals, our DFT code and VASP agreed within 0.05 eV on a centre and 1 point on a share nine times in ten, but another choice of orbitals often changes a share by 10 to 60% of itself, and typically moves a centre by 0.1 eV, or by 0.3 for an early metal's d and 0.7 for a metal's p."}, "notes": ["Our DFT code projects the states on free atoms' orbitals, made orthogonal by Löwdin's method, and our own script averages over energy, so counts and shares are approximate.", "A shell's centre is the mean energy of the middle 80% of its filled states, over all its element's atoms, and its marks are the means around their 10% and 90% points. Its count includes its share of the bonds, so a formally empty shell has one too.", "Energies are from the valence-band top, and states are counted down to −12 eV, or −17 for Se 4p and Cl 3p. A shell may have gaps between its marks, so its centre is a mean and needn't be a level. Weight in a distant band can pull a mark far out, and the centre too.", "The shares of the highest filled and the lowest empty state are means over any states that are degenerate with them. Those within 0.3 eV can differ, since a flatter band nearby can outweigh that state.", "The rest of the states lies in shells that aren't named, such as most elements' outer s, or in no orbital, as between the atoms. At the lowest empty state it is so large that the named shells are a poor description. Most metals' empty p shells aren't projected on, so their neighbours' counts and shares take in part of that weight.", "These states are calculated without spin–orbit coupling, which would split Se 4p.", "The remaining notes are on the crystal's structure and ground state.", "r²SCAN puts Cu's and Ag's filled d levels too high, so such a compound's gap is typically 0.6 to 1.1 eV too narrow, and can close."], "structure": {"cell": {"a": 7.358, "b": 6.768, "c": 7.243, "beta": 97.22}, "sites": [["Ag", "4e", 0.1405, 0.2014, 0.0702], ["Ag", "4e", 0.3467, 0.5851, 0.0985], ["Se", "4e", 0.4139, 0.1219, 0.9013], ["Cl", "4e", 0.1191, 0.6339, 0.7977]], "relaxed_in": "r²SCAN", "starting_structure": "a calculated one from the Alexandria database"}, "values": {"filled_shells": {"Ag 4d": {"electrons_per_atom": 9.8, "centre_eV": -3.59, "lower_mark_eV": -5.0, "upper_mark_eV": -2.2}, "Se 4p": {"electrons_per_atom": 4.5, "centre_eV": -3.46, "lower_mark_eV": -5.7, "upper_mark_eV": -0.7}, "Cl 3p": {"electrons_per_atom": 5.6, "centre_eV": -3.94, "lower_mark_eV": -5.5, "upper_mark_eV": -1.8}}, "shares_within_0.3_eV_of_the_valence_band_top_percent": {"Se 4p": 61, "Ag 4d": 27, "Cl 3p": 5, "the rest": 6}, "shares_within_0.3_eV_of_the_conduction_band_bottom_percent": {"Se 4p": 47, "Ag 4d": 8, "Cl 3p": 5, "the rest": 39}, "shares_of_the_highest_filled_state_percent": {"Se 4p": 68, "Ag 4d": 24, "Cl 3p": 3, "the rest": 4}, "shares_of_the_lowest_empty_state_percent": {"Se 4p": 40, "Ag 4d": 7, "Cl 3p": 4, "the rest": 49}}, "ground_state": {"method": "r²SCAN", "program": "our DFT code", "energy_above_hull_meV_per_atom": 14, "magnetic_order": "none"}, "run_times": {"this_property": ["Our DFT code, r²SCAN single point with density of states (16 atoms, 80 k-points, 8×8×8 k-mesh for the density of states): 73 s on 16 vCPUs (Intel Xeon)."]}}